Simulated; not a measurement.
{"formula": "YNi4Ge2", "space_group": "P4_2/mnm", "property": "optical response and colour of a metal", "method": {"name": "r²SCAN", "program": "dft", "known_error": "In our tests on 21 metals, its reflectance near 633 nm missed the measured one by 4 percentage points in the median, but by 19 to 28 in copper, TiN and AuAl₂, and in an earlier test by 38 in VN."}, "notes": ["The spectrum is that of independent particles, without local fields or spin–orbit coupling. The free electrons' damping isn't calculated, but taken as 0.1 eV. The transitions between bands are smeared by 0.1 eV, and their lifetimes, which would smooth peaks and dips, are left out.", "A reflectance is a flat surface's at normal incidence, and the colour is that of its mirror reflection in daylight. They and ε are means over polarisations. The film is free-standing and has that mean ε, and the sunlight is AM1.5G. The sphere is far smaller than the wavelength, and a value for a range is a mean over photon energy.", "The lowest plasmon is taken as the first energy at which ε₁ rises through zero with an ε₂ under 2, or under 5 if that zero is sharp. The strongest peak of energy loss can lie far higher. Over 8 eV ε₁ often grazes zero, so the plasmon can be many eV wide, and another zero could have counted. Its energy hasn't been tested against measurement."], "structure": {"cell": {"a": 7.246, "c": 3.713}, "sites": [["Y", "2a", 0, 0, 0], ["Ni", "8i", 0.1549, 0.5852, 0], ["Ge", "4f", 0.2794, 0.2794, 0]], "relaxed_in": "r²SCAN", "starting_structure": "a calculated one from the Alexandria database"}, "values": {"unscreened_plasma_energy_of_free_electrons_eV": 3.32, "least_unscreened_plasma_energy_over_polarisations_eV": 2.87, "polarisation_of_plasmon_and_onset": "along c", "lowest_plasmon_eV": 17.1, "interband_onset_eV": null, "reflectance_percent": {"450 nm": 46, "550 nm": 58, "633 nm": 59, "650 nm": 60}, "permittivity_at_633_nm": {"ε1": -5.8, "ε2": 18}, "interband_ε2": {"0.5 eV": 77, "0.75 eV": 60, "1 eV": 38, "1.25 eV": 33, "1.5 eV": 23, "2 eV": 18, "3 eV": 8.7, "5 eV": 7.3}, "plasmonic_quality_−ε1/ε2_at_633_nm": 0.31, "colour_CIELAB": {"L*": 81, "a*": -3, "b*": 11, "C*": 11}, "sunlight_absorbed_by_an_opaque_piece_percent": 39, "daylight_through_a_10_nm_film_percent": 28, "width_of_hyperbolic_range_eV": 0.0, "absorption_of_a_small_sphere_in_water_um2_per_um3": {"400 to 700 nm": 22, "700 to 1350 nm": 5.0}, "mean_interband_ε2_from_800_to_2500_nm": 44}, "ground_state": {"method": "r²SCAN", "program": "dft", "energy_above_hull_meV_per_atom": 28, "magnetic_order": "none"}, "notes_on_the_results": {"notes": ["The free electrons' plasma energy is 3.32 eV (2.9 across c and 4.1 along c). The plasmon is given for light polarised along c, where the crystal conducts best. That polarisation's ε₁ first rises through zero at 2.92 eV, but with an ε₂ of 8.0 that is too damped to count as a plasmon. The lowest zero that is sharp, or has little loss, is the plasmon at 17.10 eV.", "For light polarised along c, the ε₂ of the transitions between bands is already over 1 at 0.3 eV, the lowest energy that is looked at, so no onset is given. A clear window, in which it stays under 1 just above the plasmon, is looked for only where the plasmon lies under 5 eV.", "At 633 nm, depending on the polarisation, it reflects 58% across c and 63% along c, a contrast of 6 points by the unrounded values.", "The absorption of a small sphere of it in water has no strong, clear peak between 0.5 and 5 eV, but rises to 51 μm² per μm³ by 5 eV. The sphere's plasmon needs ε₁ near −3.5 and a small ε₂.", "From 4.71 eV to 5.42 eV, ε₁ is negative for one polarisation and positive for another, and that is the widest of several such stretches. But to count as hyperbolic it has to be larger in size than ε₂ in both, and no such range is 0.05 eV wide. Within that stretch it comes nearest at 4.88 eV, where ε is 2.2 + 7.0i across c and −0.59 + 7.4i along c."]}, "run_times": {"this_property": ["r²SCAN single point with independent-particle optics (14 atoms, 300 k-points, 150-point k-mesh for the optics, 225 bands, k·p interpolation between the k-points): 5.4 min on 4 vCPUs (Intel Xeon)."]}}